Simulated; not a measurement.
{"formula": "WMo2S6", "space_group": "P3m1", "property": "Seebeck coefficient against doping and temperature", "of": {"carriers": "electrons"}, "method": {"name": "Boltzmann equation at a constant relaxation time, on r²SCAN's bands with spin–orbit coupling and without rVV10", "program": "The DFT code and BoltzTraP2 26.3.1", "known_error": "In our only tests with gaps over 1 eV in r²SCAN, on three oxides and TiCoSb, whose gaps reach 2.2 eV, it fell short of all 14 measured coefficients, typically by a third. Our checks add no k-points between the lines that a note describes, so a value can occasionally be off by several times what they show, above all where many bands cross near an edge, as in a supercell."}, "notes": ["Each mass is that of one parabolic band with as many electrons and the same conductivity or Seebeck coefficient. Those are of the electrons alone, and count the undoped crystal's own among them.", "The values without an axis are for grains of all orientations side by side.", "While one sign of carrier conducts, the coefficient depends on how the relaxation time changes with energy, and not on its length. The second set of values has scattering in proportion to the density of states, which in doped crystals missed measurements by more, nearly always falling short, and sometimes had the wrong sign.", "The highest power factor is sought among the dopings of 10¹⁷ to 10²¹ per cm³ that give the coefficient the carriers' own sign, and leave the Fermi level within 0.5 eV of the gap.", "Doping only moves the Fermi level in the static crystal's bands, which is crude at 10²¹ per cm³. Phonon drag and polarons are left out, and whether the crystal can be so doped or so heated isn't calculated."], "caution": "Some of these results are doubtful; see the notes after them.", "values": {"net_doping_per_cm3": [1e+18, 1e+19, 1e+20, 1e+21], "seebeck_coefficient_microvolt_per_K": {"300 K": [-613, -415, -224, -75], "600 K": [-702, -504, -308, -128], "900 K": [-656, -551, -354, -165]}, "seebeck_coefficient_with_scattering_by_density_of_states_microvolt_per_K": {"300 K": [-561, -363, -171, -46], "600 K": [-648, -450, -255, -87], "900 K": [-275, -494, -304, -119]}, "seebeck_coefficient_by_axis_microvolt_per_K": {"a": {"300 K": [-609, -411, -220, -77], "600 K": [-702, -504, -308, -129], "900 K": [-661, -550, -354, -164]}, "c": {"300 K": [-701, -500, -287, -50], "600 K": [-715, -516, -315, -114], "900 K": [-591, -556, -360, -171]}}, "conductivity_over_relaxation_time_1e18_per_ohm_m_s": {"300 K": [0.038, 0.38, 3.7, 31], "600 K": [0.032, 0.32, 3.2, 28], "900 K": [0.031, 0.28, 2.7, 24]}, "conductivity_over_relaxation_time_by_axis_1e18_per_ohm_m_s": {"a": {"300 K": [0.054, 0.54, 5.3, 43], "600 K": [0.045, 0.45, 4.5, 39], "900 K": [0.043, 0.38, 3.8, 34]}, "c": {"300 K": [0.0053, 0.054, 0.64, 7.3], "600 K": [0.0064, 0.064, 0.65, 5.8], "900 K": [0.0067, 0.057, 0.56, 5.0]}}, "undoped_seebeck_coefficient_microvolt_per_K": {"600 K": -150, "900 K": -72}, "undoped_seebeck_coefficient_with_scattering_by_density_of_states_microvolt_per_K": {"600 K": 660, "900 K": 478}, "undoped_seebeck_coefficient_by_axis_microvolt_per_K": {"a": {"600 K": -201, "900 K": -98}, "c": {"600 K": 269, "900 K": 161}}, "undoped_conductivity_over_relaxation_time_1e18_per_ohm_m_s": {"600 K": 0.00026, "900 K": 0.014}, "undoped_conductivity_over_relaxation_time_by_axis_1e18_per_ohm_m_s": {"a": {"600 K": 0.00035, "900 K": 0.019}, "c": {"600 K": 8.5e-05, "900 K": 0.0043}}, "undoped_carriers_of_each_sign_per_cm3": {"600 K": 4300000000000000.0, "900 K": 2.6e+17}, "fermi_level_above_the_conduction_band_bottom_eV": {"300 K": [-0.12, -0.06, 0.0, 0.12], "600 K": [-0.3, -0.18, -0.06, 0.1], "900 K": [-0.5, -0.33, -0.14, 0.06]}, "conductivity_mass_in_electron_masses": {"300 K": [0.74, 0.74, 0.76, 0.91], "600 K": [0.87, 0.87, 0.88, 1.0], "900 K": [1.0, 1.0, 1.0, 1.2]}, "seebeck_mass_in_electron_masses": {"300 K": [2.5, 2.5, 2.5, 2.6], "600 K": [2.5, 2.5, 2.5, 2.4], "900 K": [2.4, 2.4, 2.4, 2.3]}, "highest_power_factor_over_relaxation_time_1e10_W_per_m_K2_s": {"300 K": 23, "600 K": 48, "900 K": 66}, "doping_at_that_power_factor_per_cm3": {"300 K": 3e+20, "600 K": 6e+20, "900 K": 9e+20}, "seebeck_coefficient_at_that_power_factor_microvolt_per_K": {"300 K": -139, "600 K": -164, "900 K": -174}, "gap_of_these_bands_eV": 1.07}, "structure": {"cell": {"a": 3.171, "c": 19.266}, "sites": [["W", "1a", 0, 0, 0], ["Mo", "1a", 0, 0, 0.3538], ["Mo", "1b", "1/3", "2/3", 0.6765], ["S", "1a", 0, 0, 0.5958], ["S", "1a", 0, 0, 0.7573], ["S", "1b", "1/3", "2/3", 0.0811], ["S", "1b", "1/3", "2/3", 0.273], ["S", "1b", "1/3", "2/3", 0.4346], ["S", "1b", "1/3", "2/3", 0.9189]], "relaxed_in": "r²SCAN+rVV10", "starting_structure": "a calculated one from the Alexandria database"}, "ground_state": {"method": "r²SCAN+rVV10", "program": "dft", "energy_above_hull_meV_per_atom": 8, "magnetic_order": "none"}, "notes_on_the_results": {"notes": ["The undoped crystal's own electrons and holes change the coefficient by 10 μV/K or more up to 10¹⁸ per cm³ at 900 K, and the second set's often at heavier doping and lower temperature too. Those values hang on the gap, and on giving electrons and holes the same relaxation time. r²SCAN usually makes a gap too narrow. HSE06 gives these bands a gap of 1.45 eV.", "The bands have a gap of 1.07 eV, against a gap of 1.09 eV without spin–orbit coupling.", "The sums count the calculated bands' states within 1.2 eV of the band edges, with BoltzTraP2's limit on the Fermi function's argument (fd._FD_XMAX) set to 60. For the second set, our script finds the mean squared velocity at each energy in bins of 0.005 meV, on up to eight randomly shifted k-meshes.", "BoltzTraP2 interpolated the bands from 472 k-points that symmetry leaves distinct, and misses further points near the edges by about 1 meV. The crystal's lattice planes lie up to 19.3 Å apart, so each k-point near a band edge was put on a line of 16 across the zone, at right angles to those planes. As a check, the sums were repeated with lines of half as many, and with a Fourier series that is smoother from one line to the next, each time with other random shifts. That changes the given tables of Seebeck coefficients and conductivities by 3% or less, with a coefficient's size taken as at least 86 μV/K and at most 500.", "The undoped values hang on the gap, and the coefficient above all on the assumption that electrons and holes have the same relaxation time. At 600 and 900 K the two sets disagree even in its sign, so the bands alone don't settle it. At 600 K they hold only for a perfect crystal, since a real one's defects can outnumber so few carriers. At 300 K so few carriers cross the gap that they aren't given.", "The remaining notes are on the crystal's structure and ground state.", "At its size, the gap in r²SCAN+rVV10 is typically 20 to 40% too narrow, by our tests, and can be under half the real one."]}, "run_times": {"this_property": ["r²SCAN single point, 2 runs (9 atoms): 6 s (98 k-points) and 19 s (288 k-points) on 4 vCPUs (AMD EPYC).", "r²SCAN single point with band energies, 2 runs (9 atoms, 98 k-points): 8 s (bands at 23 k-points) and 24 s (bands at 72 k-points) on 4 vCPUs (AMD EPYC).", "r²SCAN+SOC single point with band energies, 3 runs (9 atoms, 98 k-points): from 9 s (bands at 10 k-points) to 17 s (bands at 89 k-points) on 16 vCPUs (AMD EPYC), summing to 39 s.", "r²SCAN+SOC single point with band energies, 2 runs (9 atoms, 98 k-points): 3.7 min (bands at 189 k-points) and 4.0 min (bands at 188 k-points) on 4 vCPUs (Intel Xeon).", "BoltzTraP2, band interpolation and Boltzmann transport, 3 runs (9 atoms, 20 bands): from 25 s (240 irreducible k-points) to 65 s (472 irreducible k-points) on 4 vCPUs (AMD EPYC), summing to 2.4 min.", "Together these used 54 vCPU-minutes."]}}